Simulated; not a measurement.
{"series": "Zr adatoms at steps of Co", "what_changes": "the step", "about": "These values are gathered from the members' own records, and the series may have further members that aren't given here. A pair of members is compared in the methods that have both. The methods disagree on it if two put it in opposite orders, each by more than any stated margin, and it's otherwise too close to tell if one is within that margin. Signs are counted likewise. A percentage is null where the mean size is within the margin. Agreement between methods doesn't show that they're right.", "quantities": [{"quantity": "barrier for hopping along the step's foot, in eV", "methods_and_checks": ["Plane-wave PAW in the DFT code. Sites and paths were searched on a learned potential that was corrected to each member's first method, and were converged in every semilocal one, while any hybrid's values are single points. The steps lie only four to six rows apart, and wider terraces weren't tried. That, the slab's thinness and its k-mesh can each move a small value by a large part of itself. A barrier for hopping is the highest saddle on the lowest route that was found from the adatom's lowest site to a copy of it, less that site's energy. Against 5 measured barriers along steps, r²SCAN+rVV10's median error is 35% (0.27 eV), and against 10 measured Ehrlich–Schwoebel barriers it is 0.15 eV (120% of their mean size), with 0.68 eV the worst. PBEsol's are 39% and 136%, and RPBE's 30% and 98%. Always guessing the median measured value would err by 18% and 0.05 eV (44%), so both miss our marks. It was noticed afterwards that one measured descent probably counts from a trap at the step's brink. Counted so, r²SCAN+rVV10's median error falls to 0.10 eV (85%), which still misses. Real steps have kinks, at which descent can be easier."], "members": [{"member": "a B step (with a triangular microfacet) of Co(0001)", "note": "Its own record lists a doubt.", "RPBE": 0.099, "r²SCAN+rVV10": 0.058}, {"member": "a B step (with a triangular microfacet) of fcc Co(111)", "RPBE": 0.023, "r²SCAN+rVV10": 0.061}, {"member": "a close-packed step of fcc Co(100)", "RPBE": 0.152, "r²SCAN+rVV10": 0.093}, {"member": "an A step (with a square microfacet) of Co(0001)", "RPBE": 0.171, "r²SCAN+rVV10": 0.074}, {"member": "an A step (with a square microfacet) of fcc Co(111)", "note": "Its own record lists a doubt.", "RPBE": 0.025, "r²SCAN+rVV10": 0.013}], "agreement": {"margin": 0.02, "r²SCAN+rVV10 against RPBE": {"on_each_member's_sign": {"agree": 4, "disagree": 0, "too_close_to_tell": 1}, "on_each_pair's_order": {"agree": 5, "disagree": 0, "too_close_to_tell": 5}, "mean_difference": -0.0342, "mean_absolute_difference_as_percent_of_the_mean_size": 52.6, "mean_absolute_difference_in_changes_between_members_as_percent_of_their_mean_size": 74.9}}}, {"quantity": "Ehrlich–Schwoebel barrier, by a hop, in eV", "methods_and_checks": ["Plane-wave PAW in the DFT code. Sites and paths were searched on a learned potential that was corrected to each member's first method, and were converged in every semilocal one, while any hybrid's values are single points. The steps lie only four to six rows apart, and wider terraces weren't tried. That, the slab's thinness and its k-mesh can each move a small value by a large part of itself. An Ehrlich–Schwoebel barrier is the descent's saddle less that of the terrace's hop. Against 5 measured barriers along steps, r²SCAN+rVV10's median error is 35% (0.27 eV), and against 10 measured Ehrlich–Schwoebel barriers it is 0.15 eV (120% of their mean size), with 0.68 eV the worst. PBEsol's are 39% and 136%, and RPBE's 30% and 98%. Always guessing the median measured value would err by 18% and 0.05 eV (44%), so both miss our marks. It was noticed afterwards that one measured descent probably counts from a trap at the step's brink. Counted so, r²SCAN+rVV10's median error falls to 0.10 eV (85%), which still misses. Real steps have kinks, at which descent can be easier."], "members": [{"member": "a B step (with a triangular microfacet) of Co(0001)", "note": "Its own record lists a doubt.", "RPBE": 0.945, "r²SCAN+rVV10": 1.121}, {"member": "a B step (with a triangular microfacet) of fcc Co(111)", "RPBE": 0.942, "r²SCAN+rVV10": 1.255}, {"member": "a close-packed step of fcc Co(100)", "RPBE": 0.761, "r²SCAN+rVV10": 0.606}, {"member": "an A step (with a square microfacet) of Co(0001)", "RPBE": 0.934, "r²SCAN+rVV10": 1.237}, {"member": "an A step (with a square microfacet) of fcc Co(111)", "note": "Its own record lists a doubt.", "RPBE": 0.975}]}, {"quantity": "Ehrlich–Schwoebel barrier, by exchange, in eV", "methods_and_checks": ["Plane-wave PAW in the DFT code. Sites and paths were searched on a learned potential that was corrected to each member's first method, and were converged in every semilocal one, while any hybrid's values are single points. The steps lie only four to six rows apart, and wider terraces weren't tried. That, the slab's thinness and its k-mesh can each move a small value by a large part of itself. An Ehrlich–Schwoebel barrier is the descent's saddle less that of the terrace's hop. Against 5 measured barriers along steps, r²SCAN+rVV10's median error is 35% (0.27 eV), and against 10 measured Ehrlich–Schwoebel barriers it is 0.15 eV (120% of their mean size), with 0.68 eV the worst. PBEsol's are 39% and 136%, and RPBE's 30% and 98%. Always guessing the median measured value would err by 18% and 0.05 eV (44%), so both miss our marks. It was noticed afterwards that one measured descent probably counts from a trap at the step's brink. Counted so, r²SCAN+rVV10's median error falls to 0.10 eV (85%), which still misses. Real steps have kinks, at which descent can be easier."], "members": [{"member": "a B step (with a triangular microfacet) of Co(0001)", "note": "Its own record lists a doubt.", "RPBE": 0.462, "r²SCAN+rVV10": 0.399}, {"member": "a B step (with a triangular microfacet) of fcc Co(111)", "RPBE": 0.421, "r²SCAN+rVV10": 0.607}, {"member": "a close-packed step of fcc Co(100)", "RPBE": 0.261, "r²SCAN+rVV10": 0.29}, {"member": "an A step (with a square microfacet) of Co(0001)", "RPBE": 0.558, "r²SCAN+rVV10": 0.697}, {"member": "an A step (with a square microfacet) of fcc Co(111)", "note": "Its own record lists a doubt.", "RPBE": 0.619}], "agreement": {"margin": 0.02, "r²SCAN+rVV10 against RPBE": {"on_each_member's_sign": {"agree": 4, "disagree": 0}, "on_each_pair's_order": {"agree": 5, "disagree": 1}, "mean_difference": 0.0727, "mean_absolute_difference_as_percent_of_the_mean_size": 24.5, "mean_absolute_difference_in_changes_between_members_as_percent_of_their_mean_size": 92.0}}}, {"quantity": "energy at the step's foot, from the terrace, in eV", "methods_and_checks": ["Plane-wave PAW in the DFT code. Sites and paths were searched on a learned potential that was corrected to each member's first method, and were converged in every semilocal one, while any hybrid's values are single points. The steps lie only four to six rows apart, and wider terraces weren't tried. That, the slab's thinness and its k-mesh can each move a small value by a large part of itself. It is negative where the step's foot binds the adatom more strongly than the terrace does. It wasn't checked against measurements."], "members": [{"member": "a B step (with a triangular microfacet) of Co(0001)", "note": "Its own record lists a doubt.", "RPBE": -0.501, "r²SCAN+rVV10": -0.586}, {"member": "a B step (with a triangular microfacet) of fcc Co(111)", "RPBE": -0.361, "r²SCAN+rVV10": -0.513}, {"member": "a close-packed step of fcc Co(100)", "RPBE": -0.519, "r²SCAN+rVV10": -0.891}, {"member": "an A step (with a square microfacet) of Co(0001)", "RPBE": -0.628, "r²SCAN+rVV10": -0.576}, {"member": "an A step (with a square microfacet) of fcc Co(111)", "note": "Its own record lists a doubt.", "RPBE": -0.539}]}, {"quantity": "adsorption energy at the step's foot, in eV", "methods_and_checks": ["Plane-wave PAW in the DFT code. Sites and paths were searched on a learned potential that was corrected to each member's first method, and were converged in every semilocal one, while any hybrid's values are single points. The steps lie only four to six rows apart, and wider terraces weren't tried. That, the slab's thinness and its k-mesh can each move a small value by a large part of itself. An adsorption energy is from the clean slab and the free atom, and is negative where the atom binds. Against 26 measured adsorption energies of metal atoms, nearly all on metals, r²SCAN+rVV10's median error is 26% (0.53 eV; always guessing the measured median gives 15%), and it binds too strongly in 21. That misses our mark of 10%."], "members": [{"member": "a B step (with a triangular microfacet) of Co(0001)", "note": "Its own record lists a doubt.", "RPBE": -6.236, "r²SCAN+rVV10": -6.606}, {"member": "a B step (with a triangular microfacet) of fcc Co(111)", "RPBE": -6.201, "r²SCAN+rVV10": -6.753}, {"member": "a close-packed step of fcc Co(100)", "RPBE": -6.285, "r²SCAN+rVV10": -6.458}, {"member": "an A step (with a square microfacet) of Co(0001)", "RPBE": -6.321, "r²SCAN+rVV10": -6.601}, {"member": "an A step (with a square microfacet) of fcc Co(111)", "note": "Its own record lists a doubt.", "RPBE": -6.391, "r²SCAN+rVV10": -6.61}], "agreement": {"margin": 0.02, "r²SCAN+rVV10 against RPBE": {"on_each_member's_sign": {"agree": 5, "disagree": 0}, "on_each_pair's_order": {"agree": 2, "disagree": 5, "too_close_to_tell": 3}, "mean_difference": -0.319, "mean_absolute_difference_as_percent_of_the_mean_size": 5.1, "mean_absolute_difference_in_changes_between_members_as_percent_of_their_mean_size": 195.5}}}]}